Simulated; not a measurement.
{"formula": "NdSBr", "space_group": "P2_1/c", "property": "band gap under pressure", "method": {"name": "r²SCAN+rVV10, from cells of slightly less and more volume with the shape and atoms relaxed, at 0 K", "program": "our DFT code", "known_error": "In our tests of r²SCAN on nine mostly stiff crystals without moments, the gap's dE/d ln V was on average 1.0 eV from the measured one and its dE/dP 7 meV per GPa, though a soft crystal's error per GPa can be many times that; none of those tests used our PAW files with 4f in the core."}, "notes": ["With 4f held in the core, the band edges are those of the other electrons, and the real crystal may have a 4f level between them.", "The remaining notes are on the crystal's structure and ground state.", "Nd is calculated as trivalent, with its 4f electrons held in the core, so their moment and levels are left out. Its PAW file is pslibrary's, regenerated with an added f projector that was set by agreement with VASP.", "The gap in r²SCAN+rVV10 is usually too narrow, but the 4f levels that are left out, above all Pr's and Tb's, can really lie inside a wide gap, and make the real one narrower still."], "caution": "Some of these results are doubtful; see the notes after them.", "structure": {"cell": {"a": 6.948, "b": 7.085, "c": 6.921, "beta": 99.15}, "sites": [["Nd", "4e", 0.1824, 0.036, 0.289], ["S", "4e", 0.0553, 0.7402, 0.5076], ["Br", "4e", 0.4137, 0.1126, 0.7154]], "relaxed_in": "r²SCAN+rVV10", "starting_structure": "a measured one from the Crystallography Open Database"}, "values": {"gap_slope_with_pressure_meV_per_GPa": -56.7, "gap_slope_with_log_volume_eV": 2.43, "least_direct_gap_slope_with_log_volume_eV": null, "hydrostatic_bulk_modulus_GPa": 42.9}, "ground_state": {"method": "r²SCAN+rVV10", "program": "our DFT code", "energy_above_hull_meV_per_atom": 0, "band_gap_eV": 2.91, "magnetic_order_without_4f_moments": "none"}, "notes_on_the_results": {"notes": ["With 2% less and more volume (steps of 0.02 in ln V), and the shape and atoms relaxed, the pressure changes by +0.90 and −0.82 GPa, which is a bulk modulus of 42.9 GPa. Each 1% of volume changes a by 0.53%, b by 0.13% and c by 0.40%, and the angles too.", "The r²SCAN+rVV10 gap changes by −50 meV when squeezed and by +47 meV when stretched, so dE/d ln V is 2.43 eV and dE/dP is −56.7 meV per GPa.", "The least direct gap changes by −49 meV when squeezed and by +39 meV when stretched. Those make no single slope. The squeezed side alone gives a dE/d ln V of 2.45 eV and the stretched side 1.96, and neither counts as a result."]}, "run_times": {"this_property": ["Our DFT code, r²SCAN+rVV10 relaxation in a fixed cell, 9 runs (12 atoms, 126 k-points): from 11 s (3 steps) to 24 s (4 steps) on 16 vCPUs (AMD EPYC), summing to 2.8 min.", "Our DFT code, r²SCAN+rVV10 single point with band energies, 3 runs (12 atoms, 36 k-points, bands at 56 k-points): 8 to 9 s each on 16 vCPUs (AMD EPYC), summing to 25 s.", "Together these used 52 vCPU-minutes."]}}